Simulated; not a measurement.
{"formula": "Sr5Bi2Sb2", "space_group": "Cmce", "property": "spin–orbit splittings at the band edges", "method": {"name": "r²SCAN with spin–orbit coupling", "program": "dft", "known_error": "In our tests on 11 semiconductors with no atom heavier than tellurium, r²SCAN's split-off energies were typically 5% under the measured ones (in Carrier and Wei, arXiv:cond-mat/0403409), while its gaps are usually too narrow, and its spin splittings have had only one test against measurement (Sakano et al., arXiv:1205.3005)."}, "notes": ["The bands, and so the gap, were made self-consistent with spin–orbit coupling, with no atom moved.", "The remaining notes are on the crystal's structure and ground state.", "Without spin–orbit coupling, the gap in r²SCAN+rVV10 of a compound of Pb, Bi or Po can be far wider than the real one, as it is in PbTe and Bi₂Te₃."], "values": {"r²SCAN_gap_without_the_coupling_eV": 0.09, "r²SCAN_gap_with_the_coupling_eV": 0.0}, "structure": {"cell": {"a": 17.157, "b": 8.697, "c": 8.717}, "sites": [["Sr", "4a", 0, 0, 0], ["Sr", "16g", 0.1443, 0.1685, 0.3347], ["Bi", "8d", 0.199, 0, 0], ["Sb", "8f", 0, 0.1178, 0.6181]], "relaxed_in": "r²SCAN+rVV10", "starting_structure": "a calculated one from the Alexandria database"}, "ground_state": {"method": "r²SCAN+rVV10", "program": "dft", "energy_above_hull_meV_per_atom": 8, "magnetic_order": "none"}, "notes_on_the_results": {"notes": ["With the coupling any gap is under 0.05 eV in this functional, so there are no band edges to tell of.", "HSE06 with the coupling keeps a gap, of 0.15 eV.", "The remaining notes are on the crystal's structure and ground state.", "Spin–orbit coupling takes the ground state's density of states at the Fermi level from 0.00 to 0.25 per eV per atom."]}, "run_times": {"this_property": ["r²SCAN single point, 2 runs (18 atoms): 21 s (3×3×3 k-mesh) and 30 s (72 k-points) on 4 vCPUs (Intel Xeon).", "r²SCAN single point with band energies, 4 runs (18 atoms, 36 k-points): from 15 s (bands at 12 k-points) to 44 s (bands at 35 k-points) on 16 vCPUs (Intel Xeon), summing to 97 s.", "r²SCAN+SOC single point with band energies (18 atoms, 3×3×3 k-mesh, with a search for the band edges over many further k-points): 34 s on 16 vCPUs (Intel Xeon).", "Together these used 38 vCPU-minutes."]}}